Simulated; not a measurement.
{"formula": "BaEr2ZnO5", "space_group": "Pnma", "property": "relaxed structure and ground state", "method": {"name": "revPBE+D3", "program": "our DFT code", "in_general": "The crystal is relaxed with density functional theory in our DFT code, a plane-wave PAW code, using revPBE+D3, with spin. That is revPBE, a GGA functional, with the D3(BJ) correction for dispersion forces. DFT starts from a learned potential's guess (PET-MAD or PET-OMat) where that lies near the starting structure, and from the starting structure too where the guess goes far. A few collinear magnetic orders are tried wherever a moment survives, and the relaxation keeps the starting symmetry unless such an order lowers it. All this is at 0 K, for perfectly ordered crystals, without zero-point energy, spin–orbit coupling or a Hubbard U.", "caveats": ["Holding 4f in the core can leave false steps in formation energy against La and Lu, which keep it in the valence. We haven't measured them in revPBE+D3. A frozen 4f shell overstates the lanthanides' contraction. In our r²SCAN tests against measured cells, insulators' volumes were typically 2% too large with Pr or Nd and 1 to 2% too small with Dy to Tm, against 0.5% too large with Y, La or Lu.", "Our PAW files hold the 4f electrons of Er in the core, as those of a trivalent ion, so its 4f moments and levels are left out unless a method treats that shell by name."]}, "notes": ["Er is calculated as trivalent, with its 4f electrons held in the core, so their moment and levels are left out. Its PAW file is pslibrary's, regenerated by Quantum ESPRESSO 7.5's atomic code with an added f projector that was set by agreement with VASP.", "Holding 4f in the core can leave false steps in formation energy against La and Lu, which keep it in the valence. We haven't measured them in revPBE+D3. A frozen 4f shell overstates the lanthanides' contraction. In our r²SCAN tests against measured cells, insulators' volumes were typically 2% too large with Pr or Nd and 1 to 2% too small with Dy to Tm, against 0.5% too large with Y, La or Lu."], "structure": {"cell": {"a": 12.247, "b": 5.677, "c": 7.021}, "sites": [["Ba", "4c", 0.1005, 0.25, 0.0789], ["Er", "4c", 0.2077, 0.25, 0.621], ["Er", "4c", 0.4256, 0.25, 0.9009], ["Zn", "4c", 0.349, 0.25, 0.3084], ["O", "4c", 0.3998, 0.25, 0.5772], ["O", "8d", 0.0652, 0.5007, 0.6646], ["O", "8d", 0.2241, -0.0004, 0.3609]], "relaxed_in": "revPBE+D3", "starting_structure": "a measured one from the Crystallography Open Database", "before_relaxation": {"space_group": "Pnma", "cell": {"a": 12.298, "b": 5.694, "c": 7.045}, "sites": [["Ba", "4c", 0.1011, 0.25, 0.0761], ["Er", "4c", 0.2076, 0.25, 0.6205], ["Er", "4c", 0.4256, 0.25, 0.9001], ["Zn", "4c", 0.3507, 0.25, 0.3073], ["O", "4c", 0.4003, 0.25, 0.5776], ["O", "8d", 0.0688, 0.505, 0.6744], ["O", "8d", 0.225, 0.003, 0.3607]]}}, "values": {"volume_Å3_per_atom": 13.56, "density_g_per_cm3": 8.4, "formation_energy_eV_per_atom": -2.916, "band_gap_eV": 3.17, "least_direct_gap_eV": 3.17, "magnetic_order_without_4f_moments": "none"}, "measured": ["Measured at an unlisted temperature: a = 12.298 Å, b = 5.694 Å and c = 7.045 Å (Kaduk et al., Journal of Research of the National Institute of Standards and Technology, 1999; COD 1521352). The relaxed volume is 1.1% smaller. In the measured cell, the relaxed fractional coordinates put every atom within 0.09 Å of its measured place."], "notes_on_the_results": {"notes": ["Relaxed BaEr₂ZnO₅: space group Pnma, 36 atoms in the primitive cell, 13.56 Å³ per atom, 8.40 g/cm³", "Neighbours: Ba has 11 O at 2.69 to 3.27 Å and 1 Zn at 3.18 Å. Er1 and Er2 have 7 O at 2.27 to 2.37 Å and 1 Zn at 2.79 to 3.01 Å. Zn has 5 O (1 at 1.99, 2 at 2.03 and 2 at 2.12 Å) and 2 Er at 2.79 and 3.01 Å [ZnO₅ square pyramid]. O1 has 1 Zn at 1.99 Å, 2 Er at 2.29 and 2.37 Å and 3 Ba (1 at 2.69 and 2 at 2.84 Å). O2 and O3 have 1 Zn at 2.03 to 2.12 Å, 3 Er at 2.27 to 2.35 Å and 2 Ba at 2.87 to 3.27 Å. The shortest Er–Er distance is 3.31 Å, Ba–Er 3.47 Å and Ba–Ba 3.92 Å.", "Formation energy: −2.916 eV per atom, from bcc Ba (space group Im-3m), hcp Er (space group P6_3/mmc), hcp Zn (space group P6_3/mmc) and O₂ molecules.", "Magnetism: no moments survive from a start with parallel spins. Er's 4f moment is left out, since its 4f electrons are held in the core.", "Band gap (revPBE+D3): 3.17 eV, direct, at Γ."]}, "run_times": {"this_calculation": ["The learned potential PET-OMat, first guess at the structure, which DFT may not use (36 atoms): 7 s on 4 vCPUs (Intel Xeon).", "Our DFT code, revPBE+D3 single point, 2 runs (36 atoms): 44 s (80 k-points) and 54 s (24 k-points, spin-polarised) on 4 vCPUs (AMD EPYC).", "Our DFT code, revPBE+D3 relaxation (36 atoms, 24 k-points, 7 steps): 47 s on 16 vCPUs (AMD EPYC).", "Our DFT code, revPBE+D3 single point with band energies (36 atoms, 24 k-points, bands at 58 k-points): 23 s on 16 vCPUs (AMD EPYC).", "Our DFT code, revPBE+D3 single point with band energies, 3 runs (36 atoms, 24 k-points): from 40 s (bands at 6 k-points) to 56 s (bands at 12 k-points) on 4 vCPUs (Intel Xeon), summing to 2.5 min.", "s-dftd3, D3 dispersion energies at several volumes (36 atoms): 1 s on 4 vCPUs (Intel Xeon).", "Together these used 36 vCPU-minutes."]}}